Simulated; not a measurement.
{"conductor": "Al (fcc)", "boundary": "Σ13 (431)[-111] symmetric tilt boundary", "disorientation_deg": 27.8, "series": ["The resistance of grain boundaries in Al (fcc): symmetric tilt about [-111]", "The resistance of the Σ13 (431)[-111] symmetric tilt boundary in cubic conductors"], "method": "Landauer transmission at zero bias between two semi-infinite perfect crystals, from plane-wave PAW DFT in our DFT code, in r²SCAN, PBEsol and LAK (the meta-GGA of Lebeda, Aschebrock and Kümmel), all on one structure. The junction's potential comes from a slab of 128 atoms, with about 15 Å or more of each crystal, k-points that span 38 Å or more, a Gaussian smearing of 0.1 eV and no search for lower electronic states. Each crystal's potential comes from a bulk run of its own. The plane waves fade out smoothly around 300 eV in r²SCAN, 300 eV in PBEsol and 570 eV in LAK. The conductance per area, G, is averaged over the electrons' energies at 300 K, with the atoms at rest, and is summed over 1,076 inequivalent k-points in r²SCAN, which the program refined. With G₁ and G₂ the perfect crystals' ballistic conductances, the specific resistance is 1/G − (1/G₁ + 1/G₂)/2, a formula that takes the arriving electrons' directions to be randomised. 1 fΩ m² is 10⁻¹⁵ Ω m². In r²SCAN, PBEsol and LAK we left out the program's second self-consistent run, at 300 K and on refined k-points.", "structure_found_by": "The clean boundary is flat, ordered and at 0 K. 1,203 trials on interatomic potentials, ranked by the learned potential PET-MAD, proposed its forms. r²SCAN relaxed the best in a periodic bicrystal, whose boundaries are about 14 Å apart, and this is the lowest that ended soundly, or the simplest that ties with it. It was then set between two perfect crystals at r²SCAN's lattice, which were held at the offset of that bicrystal's grains, and r²SCAN relaxed the 21 Å between them again, in a slab with about 7 Å or more of each.", "tests": "On 15 ordered grain boundaries in 11 conductors, 25 Å of each crystal in the slab changed the resistance by at most 0.5%. Relaxing a region about 10 Å thicker around each of those boundaries changed its resistance by at most 2%. As a second code, SIESTA with TBtrans repeated 200 of our smaller ordered boundaries in PBEsol, on the same structures and by the same formula. Of those, 95 had a guest, and 183 were drawn at random. It gave no result on 2 more. Our DFT code's whole resistance differed from SIESTA's by a median 1.3%, and by at most 20%.", "lab_check": "This method missed its lab check. As a share of what measured polycrystals show for each boundary crossed, which is itself uncertain by up to twofold, the median resistance of clean coincidence boundaries was about 90% in Al, 20% in Cu and 20% in Ni. Against less certain measurements it was about 50% in Au and 80% in Mo. Aluminium's coherent twin resisted 9 times as much as in its one measurement, in each of two programs. Earlier studies by this method missed too, as real boundaries in bulk metals resisted more than the calculated ones.", "results": {"r²SCAN": {"specific_resistance_fOhm_m2": 0.371, "conductance_per_fOhm_m2": 0.9149, "perfect_crystal's_ballistic_conductance_per_fOhm_m2": 1.38, "percent_of_channels_reflected": 33.9, "program's_estimate_of_the_k_sum's_error_in_the_conductance_percent": 0.7}, "PBEsol": {"specific_resistance_fOhm_m2": 0.326, "conductance_per_fOhm_m2": 0.9927, "perfect_crystal's_ballistic_conductance_per_fOhm_m2": 1.47, "percent_of_channels_reflected": 32.3, "program's_estimate_of_the_k_sum's_error_in_the_conductance_percent": 0.7}, "LAK": {"specific_resistance_fOhm_m2": 0.383, "conductance_per_fOhm_m2": 0.8928, "perfect_crystal's_ballistic_conductance_per_fOhm_m2": 1.36, "percent_of_channels_reflected": 34.2, "program's_estimate_of_the_k_sum's_error_in_the_conductance_percent": 0.7}}, "range_across_methods_as_percent_of_their_mean": 16.0, "resistivity_that_one_such_boundary_across_a_line_every_10_nm_would_add_uOhm_cm": {"r²SCAN": 3.71, "PBEsol": 3.26, "LAK": 3.83}, "copper_calculated_likewise": {"boundary": "Σ13 (431)[-111] symmetric tilt boundary", "specific_resistance_fOhm_m2": {"r²SCAN": 0.142, "PBEsol": 0.141, "LAK": 0.147}, "this_boundary's_over_that": {"r²SCAN": 2.6, "PBEsol": 2.3, "LAK": 2.6}}, "the_boundary": {"about": "In r²SCAN, for the clean boundary in the periodic bicrystal. A bond joins atoms within 3.41 Å. An atom is disturbed if its neighbours lie, as a root mean square, over a tenth of the shortest bond from their places in either grain.", "lattice_constants_A": [3.995, 3.995, 3.995], "energy_J_m2": 0.638, "excess_volume_A3_per_A2": 0.44, "repeat's_area_A2": 40.7, "the_boundary's_plane_is": "a mirror", "disturbed_atoms_per_nm2": 29.5, "net_bonds_missing_per_nm2": 19.7, "shortest_distances_A": {"bicrystal": {"Al–Al": 2.59}, "bulk": {"Al–Al": 2.82}}}, "its_electrons": {"method": "r²SCAN", "percent_reflected_at_0.15_eV_below_the_Fermi_level_at_it_and_0.15_eV_above": [33, 34, 34]}, "structure": {"repeat_in_the_plane_A": [[6.9189, 0.0, 0.0], [2.3063, 5.88, 0.0]], "lower_crystal": {"fills_the_heights_below_A": 3.744, "vectors_A": [[2.3063, 5.88, 0.0], [-6.9189, 0.0, 0.0], [-2.3063, 1.5831, 0.3917]], "atoms_A": [["Al", 1.153, 2.94, 7.073]]}, "atoms_between_A": [["Al", 3.463, 2.036, 3.944], ["Al", 8.079, 3.615, 4.337], ["Al", 5.773, 5.198, 4.727], ["Al", 1.166, 0.9, 5.129], ["Al", 5.777, 2.481, 5.517], ["Al", 3.473, 4.066, 5.909], ["Al", 8.093, 5.653, 6.292], ["Al", 3.481, 1.351, 6.696], ["Al", 1.167, 2.93, 7.074], ["Al", 5.784, 4.521, 7.46], ["Al", 1.186, 0.217, 7.876], ["Al", 5.786, 1.803, 8.268], ["Al", 3.469, 3.38, 8.65], ["Al", 8.091, 4.979, 8.996], ["Al", 3.486, 0.68, 9.47], ["Al", 1.166, 2.234, 9.838], ["Al", 5.775, 3.847, 10.188], ["Al", 3.503, 5.407, 10.643], ["Al", 5.79, 1.115, 11.034], ["Al", 3.443, 2.733, 11.439], ["Al", 8.092, 4.341, 11.655], ["Al", 3.515, -0.004, 12.281], ["Al", 1.17, 1.446, 12.646], ["Al", 5.817, 3.172, 12.835], ["Al", 8.282, 3.695, 14.146], ["Al", 3.553, 2.074, 14.146], ["Al", 5.85, 0.519, 14.146], ["Al", 3.894, 4.906, 14.146], ["Al", 5.817, 3.172, 15.457], ["Al", 1.17, 1.446, 15.646], ["Al", 3.515, -0.004, 16.011], ["Al", 8.092, 4.341, 16.637], ["Al", 3.443, 2.733, 16.853], ["Al", 5.79, 1.115, 17.258], ["Al", 3.503, 5.407, 17.649], ["Al", 5.775, 3.847, 18.104], ["Al", 1.166, 2.234, 18.454], ["Al", 3.486, 0.68, 18.822], ["Al", 8.091, 4.979, 19.296], ["Al", 3.469, 3.38, 19.642], ["Al", 5.786, 1.803, 20.024], ["Al", 1.186, 0.217, 20.416], ["Al", 5.784, 4.521, 20.832], ["Al", 1.167, 2.93, 21.218], ["Al", 3.481, 1.351, 21.596], ["Al", 8.093, 5.653, 22.0], ["Al", 3.473, 4.066, 22.383], ["Al", 5.777, 2.481, 22.775], ["Al", 1.166, 0.9, 23.163], ["Al", 5.773, 5.198, 23.565], ["Al", 8.079, 3.615, 23.955], ["Al", 3.463, 2.036, 24.348]], "upper_crystal": {"fills_the_heights_above_A": 24.549, "vectors_A": [[-2.3063, -5.88, 0.0], [6.9189, 0.0, 0.0], [2.3063, -1.5831, 0.3917]], "atoms_A": [["Al", 1.153, 2.94, 21.219]]}}, "run_times": ["r²SCAN relaxation between two leads, in our DFT code (88 atoms): 53 s on 32 vCPUs (Intel Xeon).", "r²SCAN transmission in our DFT code (128 atoms): 459 s on 32 vCPUs (AMD EPYC).", "PBEsol transmission in our DFT code (128 atoms): 693 s on 32 vCPUs (Intel Xeon).", "LAK transmission in our DFT code (128 atoms): 2,848 s on 32 vCPUs (Intel Xeon)."]}